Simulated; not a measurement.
{"formula": "IrPS", "space_group": "Pca2_1", "property": "band gap under pressure", "method": {"name": "r²SCAN, from cells of slightly less and more volume with the shape and atoms relaxed, at 0 K", "program": "dft", "known_error": "In our tests of r²SCAN on nine mostly stiff crystals without moments, the gap's dE/d ln V was on average 1.0 eV from the measured one and its dE/dP 7 meV per GPa, though a soft crystal's error per GPa can be many times that."}, "notes": ["The slopes leave out spin–orbit coupling, which can change them.", "The remaining notes are on the crystal's structure and ground state.", "The gap in r²SCAN is typically 20 to 30% too narrow, by our tests.", "With spin–orbit coupling a gap in r²SCAN is usually too narrow, so it needn't be nearer the real one than the gap without."], "structure": {"cell": {"a": 5.666, "b": 5.691, "c": 5.652}, "sites": [["Ir", "4a", 0.008, 0.2417, 0], ["P", "4a", 0.112, 0.1337, 0.3848], ["S", "4a", 0.1095, 0.642, 0.105]], "relaxed_in": "r²SCAN", "starting_structure": "a calculated one from the Open Quantum Materials Database"}, "values": {"gap_slope_with_pressure_meV_per_GPa": -7.0, "gap_slope_with_log_volume_eV": 1.41, "least_direct_gap_slope_with_log_volume_eV": -2.49, "hydrostatic_bulk_modulus_GPa": 201}, "ground_state": {"method": "r²SCAN", "program": "dft", "energy_above_hull_meV_per_atom": 0, "band_gap_eV": 1.93, "band_gap_with_spin_orbit_eV": 1.83, "magnetic_order": "none"}, "notes_on_the_results": {"notes": ["With 2% less and more volume (steps of 0.02 in ln V), and the shape and atoms relaxed, the pressure changes by +4.23 and −3.83 GPa, which is a bulk modulus of 201 GPa. Each 1% of volume changes a by 0.33%, b by 0.35% and c by 0.32%.", "The r²SCAN gap changes by −31 meV when squeezed and by +25 meV when stretched, so dE/d ln V is 1.41 eV and dE/dP is −7.0 meV per GPa.", "The least direct gap changes by +48 meV when squeezed and by −52 meV when stretched, so its dE/d ln V is −2.49 eV and its dE/dP is 12.4 meV per GPa."]}, "run_times": {"this_property": ["r²SCAN relaxation in a fixed cell, 6 runs (12 atoms, 200 k-points): from 11 s (1 step) to 20 s (4 steps) on 16 vCPUs (Intel Xeon), summing to 1.7 min.", "r²SCAN single point with band energies, 3 runs (12 atoms, 54 k-points, bands at 44 k-points): 19 to 20 s each on 4 vCPUs (Intel Xeon), summing to 58 s.", "Together these used 31 vCPU-minutes."]}}